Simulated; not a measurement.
{"formula": "Ba2MnHfO6", "space_group": "Fm-3m", "property": "magnetic ground state among collinear orders", "method": {"name": "r²SCAN+U (U = 1.7 eV on Mn)", "program": "dft", "known_error": "On oxides and halides with a U in our tests, it told rightly whether a magnet has a net moment or is an antiferromagnet in 158 of 184, missed measured ordered moments by 0.3 μB on average, and gave an order to 10 of 11 that really have none. Its competing phases and elements may have used one too. Put on one zero, their energies agreed within 0.13 meV per atom in nine of ten, but about one magnetic run in fifty ended in another state."}, "notes": ["The moments are spins alone, and a site's is that within a sphere whose radius is about 0.4 of its atom's shortest bond.", "The values with spin–orbit coupling rest on a further run, with no atom moved and the spins started along c. All the others leave it out.", "In our tests on oxides, the gap in r²SCAN with a U missed measured ones by 0.5 eV on average, and was about as often too wide as too narrow."], "caution": "Some of these results are doubtful; see the notes after them.", "values": {"magnetic_order": "antiferromagnetic", "kind_of_order_is_decided_in_this_method": true, "net_moment_μB_per_formula_unit": 0.0, "site_moments_μB": {"Mn": [2.64, -2.64]}, "with_spin_orbit": {"sizes_of_spin_moments_μB": {"Mn": 2.64}}, "without_it_on_the_same_k_points": {"sizes_of_spin_moments_μB": {"Mn": 2.64}}, "list_of_orders": [{"order": "the ground state's order (spins opposed in half of the Mn–Mn pairs at 5.70 Å)", "energy_meV_per_magnetic_atom": -12.4}, {"order": "spins opposed in 2/3 of the Mn–Mn pairs at 5.70 Å", "energy_meV_per_magnetic_atom": -10.6}, {"order": "parallel spins", "energy_meV_per_magnetic_atom": 0}, {"order": "no moments", "energy_meV_per_magnetic_atom": 3192}]}, "structure": {"cell": {"a": 8.058}, "sites": [["Ba", "8c", 0.25, 0.25, 0.25], ["Mn", "4a", 0, 0, 0], ["Hf", "4b", 0.5, 0.5, 0.5], ["O", "24e", 0.2409, 0, 0]], "relaxed_in": "r²SCAN+U (U = 1.7 eV on Mn)", "starting_structure": "a calculated one from the Alexandria database"}, "ground_state": {"method": "r²SCAN+U", "program": "dft", "energy_above_hull_meV_per_atom": 47}, "notes_on_the_results": {"notes": ["By their coarse meshes of k-points, the list's energies can be several meV off.", "Spins are opposed in half of the Mn–Mn pairs at 5.70 Å and in all at 8.06 Å. The spins form alternating (111) layers, 4.7 Å apart.", "This is the lowest state found from four collinear starts. The list's distances and energies, per Mn, are from rougher runs with fewer k-points, on the structure relaxed from parallel spins. With the full k-points, and relaxed only where that promised a gain, this state lies 11.8 meV per Mn below parallel spins. Relaxing this order promised next to no gain, so its structure is the one to which the parallel start relaxed. In rougher runs, whose k-points may differ, another magnetic order lies only 1.9 meV per Mn above the one that is given, and has a gap in r²SCAN+U that is about 0.4 eV narrower. In the list, the state at +3192 is a metal."]}}